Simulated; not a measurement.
{"formula": "BaSrW2O8", "space_group": "I-4m2", "property": "spin–orbit splittings at the band edges", "method": {"name": "r²SCAN with spin–orbit coupling", "program": "dft", "known_error": "In our tests on 11 semiconductors with no atom heavier than tellurium, r²SCAN's split-off energies were typically 5% under the measured ones (in Carrier and Wei, arXiv:cond-mat/0403409), while its gaps are usually too narrow, and its spin splittings have had only one test against measurement (Sakano et al., arXiv:1205.3005)."}, "notes": ["The bands, and so the gap, were made self-consistent with spin–orbit coupling, with no atom moved.", "Coordinates of k are in the reciprocal axes of the conventional cell.", "The remaining notes are on the crystal's structure and ground state.", "In a wide-gap oxide of Ti, V, Nb, Ta, Mo or W, the gap in r²SCAN is typically 0 to 15% below the measured edge of absorption, by our tests."], "values": {"r²SCAN_gap_without_the_coupling_eV": 5.04, "r²SCAN_gap_with_the_coupling_eV": 5.02, "valence_top_at": "near k = (0.01, 0, 0.41)", "conduction_bottom_at": "Γ", "valence_spin_splitting_meV": 0, "conduction_spin_splitting_meV": 0, "conduction_spin_splitting_coefficient_α_eV_Å": "under 0.05"}, "structure": {"cell": {"a": 7.871, "c": 7.028}, "sites": [["Ba", "2a", 0, 0, 0], ["Sr", "2c", 0, 0.5, 0.25], ["W", "2b", 0, 0, 0.5], ["W", "2d", 0, 0.5, 0.75], ["O", "8i", 0.181, 0, 0.6524], ["O", "8i", 0.3242, 0, 0.0914]], "relaxed_in": "r²SCAN", "starting_structure": "a calculated one from the Alexandria database"}, "ground_state": {"method": "r²SCAN", "program": "dft", "energy_above_hull_meV_per_atom": 58, "magnetic_order": "none"}, "notes_on_the_results": {"notes": ["Without the coupling, neither edge is a threefold level that lies clear of the other bands, so no split-off energy is given.", "Spins at the valence edge: the band's two branches lie within 1 meV of each other. The edge is a valley away from the k-points at which time reversal makes them meet, so it has no linear coefficient.", "Spins at the conduction edge: the band's two branches lie within 1 meV of each other. Near Γ they have no splitting that is linear in k, or one with a coefficient under 0.05 eV Å. The fit gives about 0.006, which is too small to be resolved here."]}, "run_times": {"this_property": ["r²SCAN+SOC single point with band energies (12 atoms, 45 k-points, with a search for the band edges over many further k-points): 29 s on 16 vCPUs (AMD EPYC)."]}}